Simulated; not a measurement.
{"formula": "Sc4Ru2CuSn", "space_group": "R-3m", "property": "electric field gradients and quadrupole couplings", "method": {"name": "r²SCAN", "program": "dft", "known_error": "In our tests on 74 crystals, 83 quadrupole couplings of various elements lay typically 10% from the measured ones, and within 25% four times in five, though small ones can be far off."}, "notes": ["The gradients are for atoms at rest. Vzz is the tensor's principal value of largest size. A coupling is the size of eQVzz/h, for the isotope's tabulated quadrupole moment Q (Stone, IAEA, INDC(NDS)-0833, 2021). A site's number counts its element's sites in the structure's order.", "Spin–orbit coupling is left out, which can move the gradients at and beside Sn. In our tests it moved some heavy elements' by next to nothing, and Bi's in Bi₂Se₃ by over half."], "caution": "Some of these results are doubtful; see the notes after them.", "values": {"sites": {"Sc1": {"Vzz_1e21_V_per_m2": 0.15, "asymmetry": 0.0, "isotope": "45Sc", "quadrupole_coupling_size_MHz": 0.794, "highest_NQR_line_MHz": 0.17}, "Sc2": {"Vzz_1e21_V_per_m2": 0.01}, "Ru": {"Vzz_1e21_V_per_m2": -0.12, "asymmetry": 0.0, "isotope": "101Ru", "quadrupole_coupling_size_MHz": 1.37, "highest_NQR_line_MHz": 0.411}, "Cu": {"Vzz_1e21_V_per_m2": 0.69, "asymmetry": 0.0, "Vzz_axis": "along c (towards a neighbouring Sc)", "isotope": "63Cu", "quadrupole_coupling_size_MHz": 3.68, "highest_NQR_line_MHz": 1.84}, "Sn": {"Vzz_1e21_V_per_m2": 0.01}}}, "structure": {"cell": {"a": 4.649, "c": 22.855}, "sites": [["Sc", "6c", 0, 0, 0.1178], ["Sc", "6c", 0, 0, 0.3694], ["Ru", "6c", 0, 0, 0.2488], ["Cu", "3a", 0, 0, 0], ["Sn", "3b", 0, 0, 0.5]], "relaxed_in": "r²SCAN", "starting_structure": "a calculated one from the Alexandria database"}, "ground_state": {"method": "r²SCAN", "program": "dft", "energy_above_hull_meV_per_atom": 82, "magnetic_order": "none"}, "notes_on_the_results": {"notes": ["By Löwdin's projections, Cu's d orbitals hold 9.70 electrons, and dxy + dx²−y² − (dxz + dyz)/2 − dz² is +0.01, with z along the axis of Vzz. These counts move charge from anions to cations, so they compare only between sites with like neighbours, and to about 0.03 electron. A positive imbalance makes Vzz more positive, but uneven p orbitals, which aren't counted, often outweigh it.", "At Sc1, Sc2, Ru and Sn, a coarser mesh of k-points may change the gradient by up to a quarter, or by 0.04 × 10²¹ V/m² where it is small.", "At Sc2 the asymmetry comes out as 0.00, and 45Sc's coupling and highest NQR line as 0.03 and 0.007 MHz. Only Vzz is given as a value, and it shows only that the gradient is near zero, since in a metal so small a one may be mostly the k-mesh's noise.", "At Sn the asymmetry comes out as 0.00. Only Vzz is given as a value, and it shows only that the gradient is near zero, since in a metal so small a one may be mostly the k-mesh's noise."]}, "run_times": {"this_property": ["r²SCAN single point with electric field gradients (8 atoms, 2,916 k-points): 19 s on 16 vCPUs (AMD EPYC).", "r²SCAN single point with electric field gradients (8 atoms, 1,372 k-points): 28 s on 4 vCPUs (AMD EPYC).", "r²SCAN single point (8 atoms, 784 k-points): 19 s on 4 vCPUs (AMD EPYC).", "Together these used 8.2 vCPU-minutes."]}}